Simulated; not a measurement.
{"formula": "PdGa2", "space_group": "Cmce", "property": "Bader charges", "method": {"name": "r²SCAN, with Bader's analysis of the density", "program": "our DFT code", "known_error": "In our tests on over 100 crystals, our DFT code's and VASP's mean charges of an element differed by 0.01 e in the median, and by about 0.3 e at most, in perchlorates, where our DFT code's match a calculation with all the electrons."}, "notes": ["Sites are numbered by element in the order of the structure's list, and are given only where an element's atoms differ by 0.05 e or more.", "A Bader charge is not an oxidation state: in a salt it's usually smaller, and in an alloy it also counts how the atoms share the space.", "Our own script averages the atoms' charges, and gives any maximum of the density on a bond between two like atoms of a non-metal or metalloid to those atoms.", "Electrons between the atoms, as in an electride, count as an atom's unless the density has a maximum there."], "values": {"mean_charges_e": {"Pd": -0.84, "Ga": 0.42}, "charges_of_unlike_sites_e": {"Ga1": 0.48, "Ga2": 0.37}, "mean_basin_volumes_Å3": {"Pd": 19.3, "Ga": 15.5}}, "structure": {"cell": {"a": 12.195, "b": 5.744, "c": 5.748}, "sites": [["Pd", "8d", 0.1191, 0, 0], ["Ga", "8e", 0.25, 0.2472, 0.25], ["Ga", "8f", 0, 0.1646, 0.3357]], "relaxed_in": "r²SCAN", "starting_structure": "a calculated one from the Alexandria database"}, "ground_state": {"method": "r²SCAN", "program": "our DFT code", "energy_above_hull_meV_per_atom": 36, "magnetic_order": "none"}, "notes_on_the_results": {"notes": ["The remaining notes are on the crystal's structure and ground state.", "Another structure of this formula, one built by analogy with a form of PtGa₂, in space group Fm-3m, lies 16 meV per atom below the crystal."]}, "run_times": {"this_property": ["Our DFT code, r²SCAN single point with Bader charges (12 atoms, 432 k-points): 43 s on 16 vCPUs (Intel Xeon)."]}}